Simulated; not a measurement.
{"formula": "SrLa3Cr4O12", "space_group": "Cm", "property": "surface energy and work function", "of": {"face": "(0 0 1)", "terminations": ["O, with Cr2O2 at 0.22 Å, O at 0.51 Å and La2O2 at 2.16 Å beneath it as cut", "SrLaO2, with O at 1.72 Å, Cr2O2 at 1.97 Å and O at 2.20 Å beneath it as cut"]}, "method": {"name": "r²SCAN on a slab", "program": "dft", "known_error": "In our r²SCAN tests on four faces of Fe and Ni, work functions were 0.25 to 1.0 eV too low, and Fe's mean surface energy matched measurement; other magnets' are untested."}, "notes": ["The slab was started in the crystal's magnetic order, and no other was tried at the face.", "The surface stress is rough: in our test on one face of a metal, it went from 0.8 to 1.9 N/m with the mesh and the thickness.", "The moments are sizes, for each element's outermost atoms, however deep those lie. Each is within a sphere whose radius is about 0.4 of its atom's shortest bond, so a change in that bond at the face changes the value by that alone.", "The cut breaks 13.5 Sr–O (2.50 to 2.91 Å), 10.1 La–O (2.58 to 2.72 Å) and 6.7 Cr–O (1.95 Å) bonds per nm², for the two new faces together.", "The slab's two sides differ, so its energy and stress are their means, and any pair of numbers is in the order of the terminations.", "The slab's atoms weren't shaken in DFT, so any distortion that orders the orbitals at the face may have been missed. In our tests with a U on six faces whose ions have a choice of orbitals, shaking lowered two surface energies, by 12 and 23%.", "The slab is bare and stoichiometric. A learned potential (PET-OMat) chose its cut and starting positions, from which r²SCAN relaxed it, with its middle held. A reconstruction may have been missed, and no other thickness was tried.", "The remaining notes are on the crystal's structure and ground state.", "Without a U, r²SCAN can turn an insulating oxide or halide with moments into a metal.", "r²SCAN can give a metal moments that are too large, or that the real one lacks, and can choose the wrong order."], "caution": "Some of these results are doubtful; see the notes after them.", "values": {"mean_surface_energy_J_per_m2": 1.39, "work_function_eV": [4.87, 2.38], "mean_tensile_surface_stress_averaged_over_directions_N_per_m": 1.9, "outer_atoms_move_out_from_slab_middle_A": [{"O": -0.02}, {"Sr": -0.1, "O": 0.1, "La": -0.2}], "moment_within_spheres_of_topmost_atoms_μB": [{"Cr": 1.96}, {"Cr": 2.29}], "their_moment_within_spheres_in_the_crystal_μB": [{"Cr": 2.14}, {"Cr": 2.16}]}, "structure": {"cell": {"a": 7.776, "b": 7.648, "c": 7.764, "beta": 90.49}, "sites": [["Sr", "2a", 0, 0, 0], ["La", "2a", 0.0001, 0, 0.5049], ["La", "2a", 0.4977, 0, 0.0048], ["La", "2a", 0.5055, 0, 0.5015], ["Cr", "4b", 0.2515, 0.2501, 0.2507], ["Cr", "4b", 0.2513, 0.2501, 0.7534], ["O", "2a", 0.2282, 0, 0.2901], ["O", "2a", 0.2831, 0, 0.7193], ["O", "2a", 0.7152, 0, 0.7805], ["O", "2a", 0.7717, 0, 0.2244], ["O", "4b", 0.0011, 0.279, 0.2551], ["O", "4b", 0.0015, 0.2208, 0.7446], ["O", "4b", 0.2516, 0.2841, 0.5022], ["O", "4b", 0.2556, 0.2178, 0.0017]], "relaxed_in": "r²SCAN", "starting_structure": "a calculated one from the Materials Project", "slab": {"atoms": 80, "thickness_A": 15.5, "surface_cell": {"a": 7.65, "b": 7.78, "gamma": 90.0}}}, "ground_state": {"method": "r²SCAN", "program": "dft", "energy_above_hull_meV_per_atom": 0, "magnetic_order": "antiferromagnetic"}, "notes_on_the_results": {"notes": ["In r²SCAN+U (U = 1 eV on Cr) the crystal is a metal. Here it's relaxed and cut without the U, which our slabs keep only for closed shells, or for magnets with a clear gap. The slab's d or f electrons may still have settled in other orbitals than the crystal's, which isn't checked directly.", "Another cut of this face gives 1.41 J/m², as the mean of its two sides.", "The remaining notes are on the crystal's structure and ground state.", "The crystal's relaxation began in space group P1 with 20 atoms in the primitive cell, and ended within 0.03 Å of the higher symmetry of space group Cm.", "The ground state's Fermi level lies about 0.3 eV below a gap of about 1.7 eV, with 2 holes between them for every 40 atoms. A functional without exact exchange, or a high symmetry, can spread out a carrier that the real crystal traps."]}, "run_times": {"this_property": ["The learned potential PET-OMat, first guess at the structure, which DFT may not use (40 atoms): 17 s on 4 vCPUs (Intel Xeon).", "The learned potential PET-OMat, screening and relaxations of candidate slabs, 6 runs: from 11 s (at most 96 atoms) to 8.3 min (at most 163 atoms, 7 faces) on 16 vCPUs, summing to 23 min.", "r²SCAN relaxation in a fixed cell, 4 runs (80 atoms, spin-polarised, cell with vacuum): from 7.7 min (25 k-points, 8 steps) to 26 min (20 k-points, 9 steps) on 16 vCPUs, summing to 57 min.", "r²SCAN relaxation in a fixed cell, 2 runs (120 atoms, 16 k-points, spin-polarised, cell with vacuum): 25 min (12 steps) and 35 min (23 steps) on 32 vCPUs (Intel Xeon).", "r²SCAN single point, 9 runs (spin-polarised): from 2.3 min (40 atoms, 375 k-points) to 25 min (120 atoms, 25 k-points, cell with vacuum) on 16 vCPUs, summing to 75 min.", "r²SCAN single point with band energies (120 atoms, 25 k-points, bands at 14 k-points, spin-polarised, cell with vacuum): 15 min on 16 vCPUs (AMD EPYC).", "Together these used 77 vCPU-hours.", "These runs were for 6 cuts of its faces together."]}}